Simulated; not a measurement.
{"formula": "RbC2O2", "space_group": "C2/m", "property": "Bader charges", "method": {"name": "r²SCAN, with Bader's analysis of the density", "program": "our DFT code", "known_error": "In our tests on over 100 crystals, our DFT code's and VASP's mean charges of an element differed by 0.01 e in the median, and by about 0.3 e at most, in perchlorates, where our DFT code's match a calculation with all the electrons."}, "notes": ["A Bader charge is not an oxidation state: in a salt it's usually smaller, and in an alloy it also counts how the atoms share the space.", "Our own script averages the atoms' charges, and gives any maximum of the density on a bond between two like atoms of a non-metal or metalloid to those atoms.", "The remaining notes are on the crystal's structure and ground state.", "The gap in r²SCAN is typically 20 to 30% too narrow, by our tests."], "values": {"mean_charges_e": {"Rb": 0.9, "C": 0.85, "O": -1.3}, "mean_basin_volumes_Å3": {"Rb": 26.1, "C": 8.3, "O": 18.5}}, "structure": {"cell": {"a": 10.587, "b": 6.816, "c": 4.544, "beta": 92.59}, "sites": [["Rb", "4i", 0.1541, 0, 0.2942], ["C", "8j", 0.0508, 0.3918, 0.894], ["O", "8j", 0.1114, 0.26, 0.7706]], "relaxed_in": "r²SCAN", "starting_structure": "a calculated one from the Materials Project"}, "ground_state": {"method": "r²SCAN", "program": "our DFT code", "energy_above_hull_meV_per_atom": 247, "magnetic_order": "none"}, "notes_on_the_results": {"notes": ["The basins leave out 3% of the cell, where the density is under 0.001 electrons per bohr³."]}, "run_times": {"this_property": ["Our DFT code, r²SCAN single point with Bader charges (10 atoms, 252 k-points): 14 s on 4 vCPUs (AMD EPYC)."]}}